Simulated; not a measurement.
{"formula": "BaNiF6", "space_group": "R-3m", "property": "a calculation that gave no result", "of": {"calculation": "band gap's change with temperature"}, "method": {"name": "the non-adiabatic theory of Allen, Heine and Cardona, with r²SCAN's electrons and harmonic phonons from displaced atoms in a supercell", "program": "VASP 6.6.1, and our DFT code for the ground state and the response to a field"}, "notes": ["The remaining notes are on the crystal's structure and ground state.", "In a compound of low-spin Fe, Co or Ni without moments, the gap in r²SCAN+U can be too wide as well as too narrow."], "caution": "The crystal's structure or ground state is in some doubt; see the notes after the results.", "structure": {"cell": {"a": 7.32, "c": 6.966}, "sites": [["Ba", "3a", 0, 0, 0], ["Ni", "3b", 0, 0, 0.5], ["F", "18h", 0.1126, 0.8874, 0.6518]], "relaxed_in": "r²SCAN+U (U = 2.4 eV on Ni)", "starting_structure": "a calculated one from the Materials Project"}, "ground_state": {"method": "r²SCAN+U", "program": "our DFT code", "energy_above_hull_meV_per_atom": 0, "magnetic_order": "none"}, "notes_on_the_results": {"notes": ["In r²SCAN it has an imaginary phonon, of 6i meV, at Γ, so there are no harmonic vibrations to average over. So soft a mode depends on the functional and the meshes, and needn't mean that the crystal distorts.", "The vibrations are calculated without Hubbard's correction, in the cell that was relaxed with it, so this may come from the calculation and not from the crystal.", "The remaining notes are on the crystal's structure and ground state.", "Learned potentials relaxed some other structures of this formula and put them higher, and DFT didn't calculate them, so one may still be lower."]}, "run_times": {"this_calculation": ["Our DFT code, r²SCAN single point (8 atoms, 175 k-points): 8 s on 4 vCPUs (AMD EPYC).", "Our DFT code, r²SCAN DFPT permittivity and Born charges with their ground state (8 atoms, 175 k-points, further k-points of its own for the field's response): 19 s on 16 vCPUs (AMD EPYC).", "The learned potential PET-OMAD, relaxation, and quasi-harmonic phonons in supercells (8-atom unit cell): 1.8 min on 4 vCPUs (AMD EPYC).", "Our DFT code, r²SCAN+U single point, 7 runs (8 atoms, 325 k-points): 6 to 10 s each on 4 vCPUs (AMD EPYC), summing to 61 s.", "Our DFT code, r²SCAN+U single point with band energies, 7 runs (8 atoms, 325 k-points, bands at 28 k-points): 10 to 12 s each on 4 vCPUs (AMD EPYC), summing to 78 s.", "The learned potential PET-MAD, relaxation, and quasi-harmonic phonons in supercells (8-atom unit cell): 2.7 min on 4 vCPUs (AMD EPYC).", "The learned potential PET-OMat, relaxation, and quasi-harmonic phonons in supercells (8-atom unit cell): 85 s on 4 vCPUs (AMD EPYC)."]}}